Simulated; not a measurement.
{"formula": "La2NBr2F", "space_group": "Ibam", "property": "point defect", "of": {"defect": "Co on La's site"}, "method": {"name": "r²SCAN supercell at one k-point, searched from several starting structures in PBEsol, corrected for its size, and set against HSE06's band edges", "program": "VASP 6.6.1, with our DFT code for the band edges and the permittivity, and pydefect 0.10.1 for the correction", "known_error": "Twenty-nine levels of Ti to Cu, nearly all in tetrahedral semiconductors, were 0.2 eV from measured ones on average, but both in gaps of over 3.5 eV were 0.8 too high; formation energies were 0.5 eV off for Schottky and Frenkel pairs, nearly all in halides, and a like calculation of neutral oxygen vacancies was 0.8 eV off."}, "notes": ["Charges from +2 to −4 were calculated, in a supercell of 60 atoms whose images lie 12.0 Å apart. There, at one mean-value k-point, away from Γ, VASP relaxed 43 defect structures with PBEsol, and then, with r²SCAN, the best at each charge that the defect held. A relaxation stops, often at its first step in the second functional, once it is predicted to gain under 4 meV more in the first or 8 meV in the second, and that gain is counted. One that runs out of steps may have up to 50 meV left. The size correction (after Kumagai and Oba) uses a static permittivity of 12.2 to 18.1 by axis.", "An electron that might trap itself beside it wasn't sought. Only the nearest neighbours are listed, so longer bonds may be left out.", "The remaining notes are on the crystal's structure and ground state.", "The gap of a halide in r²SCAN is typically 25 to 35% too narrow, by our tests."], "caution": "Some of these results are doubtful; see the notes after them.", "values": {"stable_charges": null, "transition_levels": null, "formation_energy_with_fermi_level_at_valence_band_top_eV": null, "formation_energy_with_fermi_level_in_mid_gap_eV": null}, "structure": {"cell": {"a": 6.016, "b": 14.862, "c": 5.983}, "sites": [["La", "8j", 0.2154, 0.0838, 0], ["N", "4a", 0, 0, 0.25], ["Br", "8j", 0.2323, 0.3193, 0], ["F", "4b", 0.5, 0, 0.25]], "relaxed_in": "r²SCAN", "starting_structure": "a calculated one, made by putting other elements into a structure from the Materials Project or the Crystallography Open Database and relaxing it with the learned potential PET-OMat"}, "ground_state": {"method": "r²SCAN", "program": "our DFT code", "energy_above_hull_meV_per_atom": 0, "magnetic_order": "none"}, "notes_on_the_results": {"notes": ["The band edges are HSE06's, by our DFT code, 3.8 eV apart. Aligned by the mean electrostatic potential, HSE06's valence-band top lies 0.42 eV below r²SCAN's, and its conduction-band bottom 0.27 eV above r²SCAN's, whose gap is 3.07 eV with the supercell's settings. Unless it is said below, a deep level stays put while those edges move, so its depth changes by that edge's shift.", "The defect's levels aren't settled, since at a charge of +2 and −4 a run didn't finish or didn't settle.", "The study goes on without counting those runs of the defect, so none of the numbers below is settled. As the Fermi level rises through the gap, the defect's charge goes from +1 to 0, then −1, then −2. (+1/0) lies 1.03 eV above the valence-band top and 2.74 eV below the conduction-band bottom. (0/−1) lies 1.81 eV above the valence-band top and 1.96 eV below the conduction-band bottom. (−1/−2) lies 3.12 eV above the valence-band top and 0.64 eV below the conduction-band bottom.", "At a charge of 0, with four unpaired electrons and 72% of the atoms' spin on one Co, it has 2 N at 1.78 Å and 1 Br at 2.48 Å, where La had 2 N at 2.34 Å, 2 F at 2.59 Å and 3 Br at 3.24 to 3.34 Å (of which 2 Br are now 3.65 to 3.74 Å away and 2 F are now 3.50 Å away), and lies 1.1 Å off the site. At a charge of −1, with three unpaired electrons and 83% of the atoms' spin on one Co, it has 2 N at 1.83 Å and 1 Br at 2.51 Å, where La had 2 N at 2.34 Å, 2 F at 2.59 Å and 3 Br at 3.24 to 3.34 Å (of which 2 Br are now 3.77 to 3.81 Å away and 2 F are now 3.58 Å away), and lies 1.2 Å off the site. At a charge of +1, with three unpaired electrons and 73% of the atoms' spin on one Co, it has 2 N at 1.70 Å and 1 Br at 2.45 Å, where La had 2 N at 2.34 Å, 2 F at 2.59 Å and 3 Br at 3.24 to 3.34 Å (of which 2 Br are now 3.56 to 3.73 Å away and 2 F are now 3.51 Å away), and lies 1.1 Å off the site. At a charge of −2, with two unpaired electrons and 89% of the atoms' spin on one Co, it has 2 N at 1.82 Å and 1 Br at 3.16 Å, where La had 2 N at 2.34 Å, 2 F at 2.59 Å and 3 Br at 3.24 to 3.34 Å (of which 2 Br are now 3.92 Å away and 2 F are now 3.22 to 3.25 Å away), and lies 1.1 Å off the site.", "Formation energy, not settled: 3.20 eV with the Fermi level in mid-gap (2.25 eV at the valence-band top and 0.67 eV at the conduction-band bottom), under the conditions of growth that favour the defect most, with chemical potentials, counted from the elements at 0 K, of 0.00 eV for Co and −3.29 eV for La, in equilibrium with elemental Co, N₂ gas at 1000 K and 1 bar and solid LaBr₂F from Alexandria.", "At a charge of 0 the defect can capture an electron from the conduction-band bottom, which frees 1.96 eV. Its luminescence isn't settled, since its levels aren't, so these numbers are only for information. The atoms then move, by 2.2 amu^½ Å in mass-weighted distance, and give 0.74 eV to phonons, so the emission peaks at 1.22 eV. Of that relaxation, 0.26 eV is the correction for the cell's size, mostly for the ions' polarisation beyond it. The motion and its forces are only those within the cell. By the forces that set off that motion, the phonons' mean energy is 58 meV, and so the Huang–Rhys factor is 13. That makes the band 0.49 eV wide at half its height in the cold, and 0.54 eV at 300 K. The two states' parabolas cross 0.51 eV up, which is the classical barrier to capture without light. Any error in HSE06's gap passes into these energies.", "At a charge of +2, −2 and −4 at least one starting structure didn't settle, or rearranged the whole cell, and is left out. Where Co has a partly filled d or f shell, its levels are less sure, since r²SCAN misplaces such a shell. Much of the conduction-band bottom lies on La, whose 4f levels r²SCAN misplaces, so the defect's levels are less sure than usual.", "These further numbers aren't settled. A state at a charge of +2 isn't counted, since a carrier is too loosely held for this method to be trusted on its energy. If it is counted, then by r²SCAN's own states, at +2, +1, 0, −1, −2, −3 and −4, (+2/+1) lies 0.01 eV above the valence-band top. A carrier in a wide orbital is counted from its band edge there, and moves with it from r²SCAN to HSE06. The energy of so spread a hole depends on the cell. At its one k-point, the perfect crystal's highest filled level lies 0.03 eV below the valence-band top."]}, "run_times": {"this_property": ["Our DFT code, r²SCAN single point (12 atoms, 32 k-points): 9 s on 4 vCPUs (Intel Xeon).", "Our DFT code, HSE06 single point with band energies (12 atoms, 32 k-points, bands at 1 k-point): 82 s on 16 vCPUs (Intel Xeon).", "Our DFT code, r²SCAN single point with band energies (12 atoms, 64 k-points, bands at 4 k-points): 17 s on 4 vCPUs (Intel Xeon).", "Our DFT code, r²SCAN DFPT Γ-point phonons, permittivity and Born charges with their ground state (12 atoms, 32 k-points, further k-points of its own for the field's response): 37 s on 16 vCPUs (Intel Xeon).", "pydefect, finite-size charge corrections, 43 runs: 2 to 3 s each on 4 vCPUs, summing to 97 s.", "Its runs, timed or not, include those on the perfect crystal, and any on an element, but not those behind its hull of competing phases."]}}